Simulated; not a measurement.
{"formula": "Sr3Ca5Mn7TiO24", "space_group": "Cm", "property": "magnetic ground state among collinear orders", "method": {"name": "r²SCAN+U (U = 1.7 eV on Mn and 1.4 eV on Ti)", "program": "dft", "known_error": "On oxides and halides with a U in our tests, it told rightly whether a magnet has a net moment or is an antiferromagnet in 158 of 184, missed measured ordered moments by 0.3 μB on average, and gave an order to 10 of 11 that really have none. Its competing phases and elements may have used any of our builds. Put on one zero, their energies agreed within 0.13 meV per atom in nine of ten, but about one magnetic run in fifty ended in another state."}, "notes": ["The moments are spins alone, and a site's is that within a sphere whose radius is about 0.4 of its atom's shortest bond.", "A label such as Mn1 counts that element's sites, in the structure's order.", "In our tests on oxides, the gap in r²SCAN with a U missed measured ones by 0.5 eV on average, and was about as often too wide as too narrow."], "caution": "Some of these results are doubtful; see the notes after them.", "values": {"magnetic_order": "ferrimagnetic", "kind_of_order_is_decided_in_this_method": false, "net_moment_μB_per_formula_unit": 3.0, "magnetisation_T": 0.082, "site_moments_μB": {"Mn1": -2.49, "Mn2": 2.51, "Mn3": 2.51, "Mn4": 2.5, "Mn5": -2.53}, "list_of_orders": [{"order": "spins opposed in none of the Mn1–Mn2 pairs at 3.70 Å, none of the Mn4–Mn5 pairs at 3.70 Å, all of the Mn2–Mn5 pairs at 3.75 Å and all of the Mn1–Mn2 pairs at 3.82 Å", "energy_meV_per_magnetic_atom": -41}, {"order": "the ground state's order (spins opposed in all of the Mn1–Mn2 pairs at 3.70 Å, all of the Mn4–Mn5 pairs at 3.70 Å, all of the Mn2–Mn5 pairs at 3.75 Å and all of the Mn1–Mn2 pairs at 3.82 Å)", "energy_meV_per_magnetic_atom": -39}, {"order": "spins opposed in all of the Mn1–Mn2 pairs at 3.70 Å, all of the Mn4–Mn5 pairs at 3.70 Å, all of the Mn2–Mn5 pairs at 3.75 Å and none of the Mn1–Mn2 pairs at 3.82 Å", "energy_meV_per_magnetic_atom": -36}, {"order": "parallel spins", "energy_meV_per_magnetic_atom": 0}]}, "structure": {"cell": {"a": 10.671, "b": 10.68, "c": 7.515, "beta": 90.01}, "sites": [["Sr", "2a", 0, 0, 0], ["Sr", "4b", 0.2471, 0.2486, -0.0029], ["Ca", "2a", -0.0008, 0, 0.5188], ["Ca", "2a", 0.4953, 0, 0.5019], ["Ca", "2a", 0.4943, 0, 1.0194], ["Ca", "4b", 0.2481, 0.2475, 0.5001], ["Mn", "2a", 0.2464, 0, 0.2543], ["Mn", "2a", 0.2489, 0, 0.7468], ["Mn", "2a", 0.7456, 0, 0.7475], ["Mn", "4b", 0.4971, 0.2502, 0.2542], ["Mn", "4b", 0.4971, 0.2483, 0.7466], ["Ti", "2a", 0.7485, 0, 0.2552], ["O", "2a", 0.2195, 0, 0.4989], ["O", "2a", 0.273, 0, -0.0019], ["O", "2a", 0.7155, 0, 0.9939], ["O", "2a", 0.7779, 0, 0.5035], ["O", "4b", 0.1192, 0.3731, 0.2846], ["O", "4b", 0.123, 0.3732, 0.7057], ["O", "4b", 0.1238, 0.1267, 0.2305], ["O", "4b", 0.1224, 0.1253, 0.7658], ["O", "4b", 0.3719, 0.3745, 0.7753], ["O", "4b", 0.3723, 0.3715, 0.2241], ["O", "4b", 0.3726, 0.1237, 0.2804], ["O", "4b", 0.3713, 0.1252, 0.7146], ["O", "4b", 0.5005, 0.22, -0.0025], ["O", "4b", 0.4896, 0.2809, 0.499]], "relaxed_in": "r²SCAN+U (U = 1.7 eV on Mn and 1.4 eV on Ti)", "starting_structure": "a calculated one from the Materials Project"}, "ground_state": {"method": "r²SCAN+U", "program": "dft", "energy_above_hull_meV_per_atom": 38}, "notes_on_the_results": {"notes": ["By their coarse meshes of k-points, the list's energies can be several meV off.", "Started from a learned potential's guess instead, DFT relaxes the crystal into another form, with space group Cm and 10.69 Å³ per atom, which is 3 meV per atom lower. That form is ferrimagnetic, with moments of up to 2.52 μB within atomic spheres.", "The magnetic order is undecided, since the lowest states are too close to rank with confidence. One of them has opposed spins and no net moment, and the values are for another. Spins are opposed in all of the Mn1–Mn2 pairs at 3.70 Å and in all of the Mn4–Mn5 pairs at 3.70 Å. The pairs that O bridges at over 140° are Mn–O–Mn at 3.70 to 3.81 Å (159 to 171°), all opposed.", "No state is clearly lower than this one, of those found from 76 collinear starts. The list's distances and energies, per Mn, are from rougher runs with fewer k-points, on one structure close to the final one. With the two compared states relaxed and with the full k-points, this state lies 29 meV per Mn below parallel spins. The list leaves out further states, from −30 up."]}}